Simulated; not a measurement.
{"formula": "BaCaMg2Pd", "space_group": "P4/mmm", "property": "optical response and colour of a metal", "method": {"name": "r²SCAN", "program": "dft", "known_error": "In our tests on 21 metals, its reflectance near 633 nm missed the measured one by 4 percentage points in the median, but by 19 to 28 in copper, TiN and AuAl₂, and in an earlier test by 38 in VN."}, "notes": ["The spectrum is that of independent particles, without local fields or spin–orbit coupling. The free electrons' damping isn't calculated, but taken as 0.1 eV. The transitions between bands are smeared by 0.1 eV, and their lifetimes, which would smooth peaks and dips, are left out.", "A reflectance is a flat surface's at normal incidence, and the colour is that of its mirror reflection in daylight. They and ε are means over polarisations. The film is free-standing and has that mean ε, and the sunlight is AM1.5G. The sphere is far smaller than the wavelength, and a value for a range is a mean over photon energy.", "These are the figures of the magnetic order that is given, and can change much with that order. The plasma energy and colour can be far off if the moments are false.", "The lowest plasmon is taken as the first energy at which ε₁ rises through zero with an ε₂ under 2, or under 5 if that zero is sharp. The strongest peak of energy loss can lie far higher. Over 8 eV ε₁ often grazes zero, so the plasmon can be many eV wide, and another zero could have counted. Its energy hasn't been tested against measurement.", "The remaining notes are on the crystal's structure and ground state.", "r²SCAN can give a metal moments that are too large, or that the real one lacks, and can choose the wrong order."], "structure": {"cell": {"a": 5.331, "c": 5.414}, "sites": [["Ba", "1a", 0, 0, 0], ["Ca", "1c", 0.5, 0.5, 0], ["Mg", "2e", 0, 0.5, 0.5], ["Pd", "1d", 0.5, 0.5, 0.5]], "relaxed_in": "r²SCAN", "starting_structure": "a calculated one from the Alexandria database"}, "values": {"unscreened_plasma_energy_of_free_electrons_eV": 3.53, "least_unscreened_plasma_energy_over_polarisations_eV": 3.47, "polarisation_of_plasmon_and_onset": "none, as they are those of the mean ε", "lowest_plasmon_eV": 9.19, "interband_onset_eV": null, "reflectance_percent": {"450 nm": 44, "550 nm": 48, "633 nm": 50, "650 nm": 50}, "permittivity_at_633_nm": {"ε1": -2.4, "ε2": 13}, "interband_ε2": {"0.5 eV": 35, "0.75 eV": 24, "1 eV": 18, "1.25 eV": 13, "1.5 eV": 12, "2 eV": 12, "3 eV": 7.6, "5 eV": 3.5}, "plasmonic_quality_−ε1/ε2_at_633_nm": 0.19, "colour_CIELAB": {"L*": 75, "a*": 1, "b*": 4, "C*": 4}, "sunlight_absorbed_by_an_opaque_piece_percent": 47, "daylight_through_a_10_nm_film_percent": 39, "width_of_hyperbolic_range_eV": 0.0, "absorption_of_a_small_sphere_in_water_um2_per_um3": {"400 to 700 nm": 27, "700 to 1350 nm": 10}, "mean_interband_ε2_from_800_to_2500_nm": 19}, "ground_state": {"method": "r²SCAN", "program": "dft", "energy_above_hull_meV_per_atom": 79, "magnetic_order": "ferromagnetic"}, "notes_on_the_results": {"notes": ["The free electrons' plasma energy is 3.53 eV (3.5 across c and 3.6 along c). The mean ε₁ first rises through zero at 1.65 eV, but with an ε₂ of 13 that is too damped to count as a plasmon. The lowest zero that is sharp, or has little loss, is the plasmon at 9.19 eV. By axis, the lowest plasmons are: 7.69 eV across c and none under 8 eV (a zero at 1.46 eV is too damped) along c.", "The mean ε₂ of the transitions between bands is already over 1 at 0.3 eV, the lowest energy that is looked at, so no onset is given. A clear window, in which it stays under 1 just above the plasmon, is looked for only where the plasmon lies under 5 eV.", "At 633 nm, depending on the polarisation, it reflects 53% across c and 45% along c, a contrast of 8 points.", "The absorption of a small sphere of it in water has no strong, clear peak between 0.5 and 5 eV, but rises to 140 μm² per μm³ by 5 eV. The sphere's plasmon needs ε₁ near −3.5 and a small ε₂.", "From 1.47 eV to 1.90 eV, ε₁ is negative for one polarisation and positive for another, and that is the widest of several such stretches. But to count as hyperbolic it has to be larger in size than ε₂ in both, and no such range is 0.05 eV wide. Within that stretch it comes nearest at 1.54 eV, where ε is −1.6 + 14i across c and 1.1 + 9.1i along c."]}, "run_times": {"this_property": ["r²SCAN single point with independent-particle optics (5 atoms, 588 k-points, 294-point k-mesh for the optics, 87 bands, k·p interpolation between the k-points, spin-polarised): 53 s on 4 vCPUs (AMD EPYC)."]}}